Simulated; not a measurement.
{"formula": "Sr15Pd5O24", "space_group": "R32", "property": "band gap", "method": {"name": "HSE06, without phonons or spin–orbit coupling", "program": "dft", "known_error": "In our one test on a magnet of a 4d or 5d metal HSE06's gap was about 2 eV wider than the measured one, and in 44 magnetic insulators of 3d metals it missed by 0.7 eV on average."}, "notes": ["Excitations within a partly filled d shell can absorb light far below this gap.", "The remaining notes are on the crystal's structure and ground state.", "r²SCAN can choose the wrong magnetic order, or give one to a crystal that really has none."], "caution": "The crystal's structure or ground state is in some doubt; see the notes after the results.", "values": {"band_gap_eV": 2.9, "gap_type": null, "least_direct_gap_eV": null}, "structure": {"cell": {"a": 9.685, "c": 23.644}, "sites": [["Sr", "3a", 0, 0, 0], ["Sr", "6c", 0, 0, 0.2508], ["Sr", "9d", 0.3694, 0, 0], ["Sr", "9e", 0.3605, 0, 0.5], ["Sr", "18f", 0.002, 0.631, 0.2474], ["Pd", "3b", 0, 0, 0.5], ["Pd", "6c", 0, 0, 0.1254], ["Pd", "6c", 0, 0, 0.3763], ["O", "18f", 0.0239, 0.1854, 0.9247], ["O", "18f", 0.0247, 0.842, 0.1755], ["O", "18f", 0.0287, 0.1781, 0.4284], ["O", "18f", 0.0275, 0.8422, 0.6736]], "relaxed_in": "r²SCAN", "starting_structure": "a calculated one from the Materials Project"}, "ground_state": {"method": "r²SCAN", "program": "dft", "energy_above_hull_meV_per_atom": 20, "band_gap_eV": 1.49, "magnetic_order": "antiferromagnetic"}, "notes_on_the_results": {"notes": ["Whether the gap is direct is left open, since the calculated cell, of 88 atoms, is nearly 4 copies of a smaller one, whose bands it folds together.", "The remaining notes are on the crystal's structure and ground state.", "Another structure of this formula, one from the Materials Project in space group C2, lies 17 meV per atom below the crystal."]}, "run_times": {"this_property": ["HSE06 single point with band energies (88 atoms, 4 k-points, bands at 2 k-points, spin-polarised): 3.1 min on 32 vCPUs (AMD EPYC)."]}}